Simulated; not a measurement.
{"series": "A radical breaks one of a surface atom's bonds (the etchant: Cl; the surface: Si(111), with one Cl on each top Si atom; the site: 1; the atom's end groups at first: Cl; the atom that the radical attacks: the reacting one; the kind of bond: one to the solid; the earlier steps' gas: Cl₂)", "what_changes": "the number of earlier steps on that atom", "about": "These values are gathered from the members' own records, and the series may have further members that aren't given here. A pair of members is compared in the methods that have both. The methods disagree on it if two put it in opposite orders, each by more than any stated margin, and it's otherwise too close to tell if one is within that margin. Signs are counted likewise. A percentage is null where the mean size is within the margin. Agreement between methods doesn't show that they're right.", "quantities": [{"quantity": "the adsorption energy, in eV", "methods_and_checks": [{"for": ["0, (*Si)₃SiCl, bond to *Si (a back bond)"], "about": "Plane-wave PAW DFT on slabs in the DFT code, with no zero-point terms. A learned potential proposed the structures, r²SCAN+rVV10 converged them, and any other method is a single point on those. For five abstractions of H from silanes and germane by H or Br atoms in the gas, whose measured activation energies are 0.03 to 0.22 eV, r²SCAN+rVV10 and HSE06-D3(BJ) gave no barrier, and CCSD(T) on r²SCAN+rVV10's paths was 67% too low, so all missed our mark. The highest step of one atom's removal didn't predict the measured activation energies of eight whole etches of Si and SiO₂, and missed our mark. Three of those, all by halogens or their atoms, had a stage for which no path to a stable product was found, and the other five were off by 0.8 eV on average (about 80%). RPBE has no dispersion term, so can put a state that dispersion binds, as it does a large adsorbed molecule, far too high. The methods' agreement is therefore also counted without it."}, {"for": ["1, (*Si)₂SiCl₂, bond to *Si (a back bond)"], "about": "Plane-wave PAW DFT on slabs in the DFT code, with no zero-point terms. A learned potential proposed the structures, r²SCAN+rVV10 converged them, and any other method is a single point on those. For five abstractions of H from silanes and germane by H or Br atoms in the gas, whose measured activation energies are 0.03 to 0.22 eV, r²SCAN+rVV10 and HSE06-D3(BJ) gave no barrier, and CCSD(T) on r²SCAN+rVV10's paths was 67% too low, so all missed our mark. The highest step of one atom's removal didn't predict the measured activation energies of eight whole etches of Si and SiO₂, and missed our mark. Three of those, all by halogens or their atoms, had a stage for which no path to a stable product was found, and the other five were off by 0.8 eV on average (about 80%). RPBE has no dispersion term, so can put a state that dispersion binds, as it does a large adsorbed molecule, far too high. The methods' agreement is therefore also counted without it. A value “on a cluster” is a hybrid's on the slab, corrected to the named method on a cluster that is cut from it, and so isn't independent of that hybrid's."}], "members": [{"member": "0, (*Si)₃SiCl, bond to *Si (a back bond)", "note": "Its own record lists a doubt. One of its states has partly filled levels, and so no true spin state.", "r²SCAN+rVV10": -0.27, "HSE06-D3(BJ)": -0.18, "rev-vdW-DF2": -0.4, "RPBE": -0.16}, {"member": "1, (*Si)₂SiCl₂, bond to *Si (a back bond)", "note": "Its own record lists a doubt. A search for the etchant's first reaction there has a record of its own. One of its states has partly filled levels, and so no true spin state. In the surface before the step Cl74 lies 2.2 Å under Si46, where it may not get directly from the gas. Its layer is crowded, and the value includes that strain or its relief. In its product one of the surface's halogens bridges two atoms.", "r²SCAN+rVV10": -0.4, "CCSD(T) on a cluster": -0.12, "HSE06-D3(BJ)": -0.31, "rev-vdW-DF2": -0.52, "RPBE": -0.22, "ωB97M-V on a cluster": -0.2}], "agreement": {"margin": 0.03, "all methods but RPBE and CCSD(T) on a cluster and ωB97M-V on a cluster": {"on_each_member's_sign": {"agree": 2, "disagree": 0}, "on_each_pair's_order": {"agree": 1, "disagree": 0}}, "all methods": {"on_each_member's_sign": {"agree": 2, "disagree": 0}, "on_each_pair's_order": {"agree": 1, "disagree": 0}}, "HSE06-D3(BJ) against r²SCAN+rVV10": {"on_each_member's_sign": {"agree": 2, "disagree": 0}, "on_each_pair's_order": {"agree": 1, "disagree": 0}, "mean_difference": 0.09, "mean_absolute_difference_as_percent_of_the_mean_size": 26.9, "mean_absolute_difference_in_changes_between_members_as_percent_of_their_mean_size": 0.0}, "rev-vdW-DF2 against r²SCAN+rVV10": {"on_each_member's_sign": {"agree": 2, "disagree": 0}, "on_each_pair's_order": {"agree": 1, "disagree": 0}, "mean_difference": -0.125, "mean_absolute_difference_as_percent_of_the_mean_size": 37.3, "mean_absolute_difference_in_changes_between_members_as_percent_of_their_mean_size": 7.7}, "RPBE against r²SCAN+rVV10": {"on_each_member's_sign": {"agree": 2, "disagree": 0}, "on_each_pair's_order": {"agree": 1, "disagree": 0}, "mean_difference": 0.145, "mean_absolute_difference_as_percent_of_the_mean_size": 43.3, "mean_absolute_difference_in_changes_between_members_as_percent_of_their_mean_size": 53.8}}}, {"quantity": "the reaction energy, in eV", "methods_and_checks": [{"for": ["0, (*Si)₃SiCl, bond to *Si (a back bond)"], "about": "Plane-wave PAW DFT on slabs in the DFT code, with no zero-point terms. A learned potential proposed the structures, r²SCAN+rVV10 converged them, and any other method is a single point on those. For five abstractions of H from silanes and germane by H or Br atoms in the gas, whose measured activation energies are 0.03 to 0.22 eV, r²SCAN+rVV10 and HSE06-D3(BJ) gave no barrier, and CCSD(T) on r²SCAN+rVV10's paths was 67% too low, so all missed our mark. The highest step of one atom's removal didn't predict the measured activation energies of eight whole etches of Si and SiO₂, and missed our mark. Three of those, all by halogens or their atoms, had a stage for which no path to a stable product was found, and the other five were off by 0.8 eV on average (about 80%). RPBE has no dispersion term, so can put a state that dispersion binds, as it does a large adsorbed molecule, far too high. The methods' agreement is therefore also counted without it."}, {"for": ["1, (*Si)₂SiCl₂, bond to *Si (a back bond)"], "about": "Plane-wave PAW DFT on slabs in the DFT code, with no zero-point terms. A learned potential proposed the structures, r²SCAN+rVV10 converged them, and any other method is a single point on those. For five abstractions of H from silanes and germane by H or Br atoms in the gas, whose measured activation energies are 0.03 to 0.22 eV, r²SCAN+rVV10 and HSE06-D3(BJ) gave no barrier, and CCSD(T) on r²SCAN+rVV10's paths was 67% too low, so all missed our mark. The highest step of one atom's removal didn't predict the measured activation energies of eight whole etches of Si and SiO₂, and missed our mark. Three of those, all by halogens or their atoms, had a stage for which no path to a stable product was found, and the other five were off by 0.8 eV on average (about 80%). RPBE has no dispersion term, so can put a state that dispersion binds, as it does a large adsorbed molecule, far too high. The methods' agreement is therefore also counted without it. A value “on a cluster” is a hybrid's on the slab, corrected to the named method on a cluster that is cut from it, and so isn't independent of that hybrid's."}], "members": [{"member": "0, (*Si)₃SiCl, bond to *Si (a back bond)", "note": "Its own record lists a doubt. One of its states has partly filled levels, and so no true spin state.", "r²SCAN+rVV10": -0.42, "HSE06-D3(BJ)": -0.34, "rev-vdW-DF2": -0.46, "RPBE": 0.41}, {"member": "1, (*Si)₂SiCl₂, bond to *Si (a back bond)", "note": "Its own record lists a doubt. A search for the etchant's first reaction there has a record of its own. One of its states has partly filled levels, and so no true spin state. In the surface before the step Cl74 lies 2.2 Å under Si46, where it may not get directly from the gas. Its layer is crowded, and the value includes that strain or its relief. In its product one of the surface's halogens bridges two atoms.", "r²SCAN+rVV10": -2.57, "HSE06-D3(BJ)": -2.21, "rev-vdW-DF2": -2.58, "RPBE": -2.24}], "agreement": {"margin": 0.03, "all methods but RPBE": {"on_each_member's_sign": {"agree": 2, "disagree": 0}, "on_each_pair's_order": {"agree": 1, "disagree": 0}}, "all methods": {"on_each_member's_sign": {"agree": 1, "disagree": 1}, "on_each_pair's_order": {"agree": 1, "disagree": 0}}, "HSE06-D3(BJ) against r²SCAN+rVV10": {"on_each_member's_sign": {"agree": 2, "disagree": 0}, "on_each_pair's_order": {"agree": 1, "disagree": 0}, "mean_difference": 0.22, "mean_absolute_difference_as_percent_of_the_mean_size": 14.7, "mean_absolute_difference_in_changes_between_members_as_percent_of_their_mean_size": 13.0}, "rev-vdW-DF2 against r²SCAN+rVV10": {"on_each_member's_sign": {"agree": 2, "disagree": 0}, "on_each_pair's_order": {"agree": 1, "disagree": 0}, "mean_difference": -0.025, "mean_absolute_difference_as_percent_of_the_mean_size": 1.7, "mean_absolute_difference_in_changes_between_members_as_percent_of_their_mean_size": 1.4}, "RPBE against r²SCAN+rVV10": {"on_each_member's_sign": {"agree": 1, "disagree": 1}, "on_each_pair's_order": {"agree": 1, "disagree": 0}, "mean_difference": 0.58, "mean_absolute_difference_as_percent_of_the_mean_size": 38.8, "mean_absolute_difference_in_changes_between_members_as_percent_of_their_mean_size": 23.3}}}]}